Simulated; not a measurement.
{"subject": "A step of wet etching: the Zr–O bond of Zr(OH)₃–OZr(OH)₃, attacked in water by HF₂⁻, with 2 further water molecules", "context": "The cluster is a free molecule that stands for one site of ZrO₂, with no lattice to hold it. A metal starts with at most four neighbours here, fewer than it has in many solids, and so may react far more easily than its film. Its levels include its uptake of water, which is taken to be fast, so they aren't like for like with a nonmetal's. It can take up only the case's own few waters, which it shares with any second metal, so it may still have too few. The etchant is met in buffered and dilute HF. Clusters and etchants are crossed systematically, so this needn't be a workable etch, and one step's rate isn't a film's etch rate.", "cluster_smiles": "[OH][Zr]([OH])([OH])[O:2][Zr:1]([OH])([OH])[OH]", "etchant_smiles": "[F-:3].F", "numbered_atoms": "1 is the centre, 2 leaves it, and 3 or an atom like it attacks. Protons on N, O, S and halogens are free to move, so the names are of the starting forms.", "total_charge": -1, "method": {"search": "A learned potential (OrbMol-v2), with a correction for the solvent that we fitted to DFT, searched at random for the complexes, intermediates and saddles, with protons passing directly or by way of the other molecules. It kept only paths on which the named etchant breaks the named bond, though a water may bind the centre too, and which leave the cluster's other bonds whole. So an attack by another of the molecules, on another bond or on a capping group may be faster. It also left out structures with a further bridge to a metal, which can be much lower. Most of that search ran on a quicker network that we taught to copy the potential, which then refined the lowest. A second search tried more of the waters on each metal, and other ways of sharing them and their protons, at the minima and saddles of the likelier paths, and a third did so again at those that then seemed to decide the barrier. DFT converged those that seemed clearly lower, and ωB97M-V chose among them. B3LYP-D4 binds each of a metal's ligands about 10 kJ/mol more weakly than ωB97M-V. That, and its liking for H₃O⁺, were then allowed for in choosing those forms, the paths and the side wells. All structures are closed shells, so no path by way of radicals, or of the solid's own electrons and holes, was searched.", "structures_and_vibrations": "B3LYP-D4 in PySCF, in a C-PCM continuum of water with SMD's radii (but at least 2 Å for metals), then converged the lowest candidates, followed each saddle downhill to both its ends by relaxations in short steps, and gave the vibrations, by differences of its forces. Its basis is def2-SVP on H to F, and def2-TZVP on heavier atoms without the main groups' f functions, with diffuse functions on N, chalcogens and halogens. Every structure, vibration and energy here is from DFT or beyond. ", "energies": "Final energies are single points by PySCF, in the def2-TZVPD basis with density fitting, in SMD's continuum of water at 25 °C, with SMD18's radii for Br and I and at least 2 Å for each metal. Elements past Kr have def2's scalar-relativistic core potentials, and there is no other relativity, no spin–orbit coupling and no counterpoise correction. The second continuum is C-PCM, with 1.2 times the van der Waals radii (1.32 Å for H, and at least 2.4 Å for metals) and no surface tensions. The values in a vacuum are on the same structures. There most ions with two or more negative charges don't bind their last electrons, which only the basis holds in. CCSD(T) is a composite estimate of its basis limit in a vacuum, with ωB97M-V's solvation energy added: Hartree–Fock in quadruple zeta, MP2's correlation extrapolated from triple and quadruple zeta (both by PySCF), and Psi4's DLPNO-CCSD(T) less its local MP2 in triple zeta, with its normal cut-offs, but for a tight one on pairs and looser ones on triples. The bases are jun-cc-pV(n+d)Z for H, B to F and Al to Cl, cc-pwCVnZ for the d block, and aug-cc-pwCVnZ less its highest diffuse shell for the heavier p block, with core potentials from Cu on. The d block's outer cores and the heavier p block's d shells are correlated, and other cores are frozen. On 14 small reactions of ours, the local approximation was 0.014 eV (0.6% of their mean size) from canonical CCSD(T) on average, and at most 0.04 eV (3%), and bound every complex a little too weakly.", "charges_and_bond_orders": "Charges, Wiberg's bond orders (both in intrinsic atomic orbitals) and frontier levels are ωB97M-V's in SMD. Atoms are numbered by their lines in that point's own structure, and angles are in degrees.", "free_energies": "A free energy adds to each method's energy the zero-point and thermal terms of a rigid rotor and harmonic oscillator, with Grimme's free-rotor entropy for soft modes, at 1 mol/L. Each state is the lowest arrangement that was found for it, with no symmetry number or entropy of conformers, so values are for one bond. Changes of conformer and of hydrogen bonds, the moves of protons away from an intermediate's centre or within the reactants' and products' complexes, and a metal's uptake of water are all taken to be fast.", "barriers_and_rates": "The barrier is the largest rise in free energy along the path, from the separate reactants, their complex, or any intermediate that is reached before that rise's top. B3LYP-D4, with estimated thermal terms, judges which minima off the path are so reached. But where such a minimum seemed deep enough to raise the barrier, and its way in lay within about 30 kJ/mol of that top, ωB97M-V at 25 °C settles it for all methods. Every method's barrier is along the path that is lowest by ωB97M-V, which needn't be its own lowest. Rates are Eyring's, with no tunnelling or recrossing. The continuum is that of pure water at 25 °C at every temperature, which is a rough stand-in for a hot or concentrated bath, and its own entropy is counted in the energy. Bringing molecules together costs a gas's entropy here, so a barrier from the separate reactants probably grows too fast with temperature, by roughly 15 kJ/mol in 100 K, and these rates give no reliable activation energy."}, "known_errors": "These calculations missed their check against measurements, in every method. On 31 measured rates of molecules in water, ωB97M-V's barriers are 13 kJ/mol (17%) off on average, which is over a hundredfold in rate. It orders 49 of 53 clearly different pairs of molecules' rates rightly, but its differences are about as far off as the measured ones are large. Against 19 etch rates of Si, Ge and their compounds, each taken as one site's barrier, it's 27 kJ/mol (30%) off, and orders only 16 of 21 clear pairs rightly, so it doesn't predict selectivities. Its 22 activation energies are 30 kJ/mol (51%) too low on average. No molecule tested an oxidation, fluoride's attack on Si, or any bond of Si or Ge but Si–O, and nothing tested HfO₂, ZrO₂, a low-k film or any III–V compound but AlN. For metals, ωB97M-V's barriers are 15 kJ/mol (29%) too low on average for eight exchanges on dissolved Al and Ga. Against nine etch rates of metals' oxides they are 44 (54%) too low, and order only 8 of 14 clear pairs rightly. In our own tests, three new searches in place of the one, with an earlier and less thorough way of following them up, moved 102 barriers by 4 kJ/mol (6%) on average, 13 of them by over 10, and by at most 26. Converging and vibrating the structures again in a triple-zeta basis on every atom moved 21 smaller cases' barriers by 1.2 kJ/mol (1.4%) on average, and by at most 4. The forces leave out the grid's response. Adding it, on a finer grid, moved 34 structures' free energies by 0.3 kJ/mol on average (0.4% of a typical barrier), and by at most 3.", "separate_reactants": {"about": "The zero of every level is the cluster alone at 1 mol/L, and the etchant together with its waters at 1 mol/L, each in the continuum. Its metal has taken up no more water there, so the other levels include any that it then binds. The etchant's waters are arranged as in a further search, for forms with fewer hydrogen bonds, whose softer vibrations lower the free energy. ", "cluster": {"centre": "Zr6", "centre's_charge": 1.84, "centre's_neighbours": [{"atoms": "Zr6–O5", "group": "O(Zr), which leaves", "length_ang": 1.965, "bond_order": 0.93, "charge": -0.84, "hydrogen_bonds_accepted": 0}, {"atoms": "Zr6–O7", "group": "OH", "length_ang": 2.01, "bond_order": 0.8, "charge": -0.86, "hydrogen_bonds_accepted": 1, "angle_from_the_leaving_atom": 103}, {"atoms": "Zr6–O8", "group": "OH", "length_ang": 1.994, "bond_order": 0.86, "charge": -0.87, "hydrogen_bonds_accepted": 0, "angle_from_the_leaving_atom": 111}, {"atoms": "Zr6–O9", "group": "OH", "length_ang": 1.986, "bond_order": 0.89, "charge": -0.86, "hydrogen_bonds_accepted": 0, "angle_from_the_leaving_atom": 114}], "highest_filled_eV": -10.892, "lowest_empty_eV": 0.507}, "etchant_with_its_waters": {"molecules": "HF₂⁻ + 2 H₂O", "highest_filled_eV": -11.267, "imaginary_modes_counted_as_real_per_cm": ["16i", "4i"]}}, "mechanism": "binding first: the metal takes a new group, beside its waters or in place of one, and the bond breaks afterwards", "lowest_path_found": [{"point": "the reactants' complex", "molecules": "Zr₂H₁₁O₉⁺ + 2 F⁻", "free_energy_at_25_C_kJ_per_mol": {"ωB97M-V": -20.9, "PBE0-D3(BJ)": -9.7, "r²SCAN-D4": -28.2, "LC-ωPBE-D3(BJ)": -15.2, "ωB97M-V in C-PCM": -46.4}, "energy_without_thermal_terms_by_ωB97M-V_kJ_per_mol": -116.5, "centre": "Zr6", "centre's_charge": 1.81, "centre's_neighbours": [{"atoms": "Zr6–O5", "group": "O(Zr), which leaves", "length_ang": 1.961, "bond_order": 0.94, "charge": -0.83, "hydrogen_bonds_accepted": 0}, {"atoms": "Zr6–O7", "group": "OH", "length_ang": 2.0, "bond_order": 0.87, "charge": -0.86, "hydrogen_bonds_accepted": 0, "angle_from_the_leaving_atom": 117}, {"atoms": "Zr6–O8", "group": "OH", "length_ang": 2.022, "bond_order": 0.77, "charge": -0.87, "hydrogen_bonds_accepted": 1, "angle_from_the_leaving_atom": 100}, {"atoms": "Zr6–O9", "group": "OH", "length_ang": 1.981, "bond_order": 0.9, "charge": -0.9, "hydrogen_bonds_accepted": 0, "angle_from_the_leaving_atom": 108}]}, {"point": "saddle 1", "what": "Between the two ends of its descents, Zr6–F10 forms.", "unstable_mode_per_cm": "100i", "that_mode_mostly_changes": ["Zr6–F10"], "free_energy_at_25_C_kJ_per_mol": {"ωB97M-V": -10.5, "PBE0-D3(BJ)": 1.8, "r²SCAN-D4": -18.4, "LC-ωPBE-D3(BJ)": -4.2, "ωB97M-V in C-PCM": -43.8}, "energy_without_thermal_terms_by_ωB97M-V_kJ_per_mol": -108.5, "centre": "Zr6", "centre's_charge": 1.81, "centre's_neighbours": [{"atoms": "Zr6–O5", "group": "O(Zr), which leaves", "length_ang": 1.957, "bond_order": 0.94, "charge": -0.82, "hydrogen_bonds_accepted": 0}, {"atoms": "Zr6–O7", "group": "OH", "length_ang": 1.993, "bond_order": 0.88, "charge": -0.86, "hydrogen_bonds_accepted": 0, "angle_from_the_leaving_atom": 110}, {"atoms": "Zr6–O8", "group": "OH", "length_ang": 2.027, "bond_order": 0.74, "charge": -0.86, "hydrogen_bonds_accepted": 1, "angle_from_the_leaving_atom": 102}, {"atoms": "Zr6–O9", "group": "OH", "length_ang": 1.991, "bond_order": 0.88, "charge": -0.9, "hydrogen_bonds_accepted": 0, "angle_from_the_leaving_atom": 113}, {"atoms": "Zr6–F10", "group": "F", "length_ang": 3.132, "bond_order": 0.05, "charge": -0.73, "hydrogen_bonds_accepted": 2, "angle_from_the_leaving_atom": 78}]}, {"point": "intermediate 1", "what": "an intermediate with the bond whole, and a new group other than water on the metal", "molecules": "Zr₂H₁₁O₉F + F⁻", "free_energy_at_25_C_kJ_per_mol": {"ωB97M-V": -75.5, "PBE0-D3(BJ)": -52.9, "r²SCAN-D4": -77.7, "LC-ωPBE-D3(BJ)": -66.1, "ωB97M-V in C-PCM": -116.6}, "energy_without_thermal_terms_by_ωB97M-V_kJ_per_mol": -178.7, "centre": "Zr6", "centre's_charge": 1.78, "centre's_neighbours": [{"atoms": "Zr6–O5", "group": "O(Zr), which leaves", "length_ang": 1.983, "bond_order": 0.88, "charge": -0.83, "hydrogen_bonds_accepted": 0}, {"atoms": "Zr6–O7", "group": "OH", "length_ang": 2.087, "bond_order": 0.64, "charge": -0.88, "hydrogen_bonds_accepted": 1, "angle_from_the_leaving_atom": 91}, {"atoms": "Zr6–O8", "group": "OH", "length_ang": 2.079, "bond_order": 0.65, "charge": -0.89, "hydrogen_bonds_accepted": 1, "angle_from_the_leaving_atom": 106}, {"atoms": "Zr6–O9", "group": "OH", "length_ang": 2.052, "bond_order": 0.75, "charge": -0.92, "hydrogen_bonds_accepted": 0, "angle_from_the_leaving_atom": 121}, {"atoms": "Zr6–F10", "group": "F", "length_ang": 2.034, "bond_order": 0.6, "charge": -0.62, "hydrogen_bonds_accepted": 0, "angle_from_the_leaving_atom": 99}]}, {"point": "saddle 2", "what": "Between the two ends of its descents, Zr6–F10 forms.", "unstable_mode_per_cm": "87i", "that_mode_mostly_changes": ["Zr6–F10"], "free_energy_at_25_C_kJ_per_mol": {"ωB97M-V": -62.8, "PBE0-D3(BJ)": -39.9, "r²SCAN-D4": -65.1, "LC-ωPBE-D3(BJ)": -54.4, "ωB97M-V in C-PCM": -111.4}, "energy_without_thermal_terms_by_ωB97M-V_kJ_per_mol": -156.3, "centre": "Zr6", "centre's_charge": 1.77, "centre's_neighbours": [{"atoms": "Zr6–O5", "group": "O(Zr), which leaves", "length_ang": 1.928, "bond_order": 1.04, "charge": -0.84, "hydrogen_bonds_accepted": 0}, {"atoms": "Zr6–O7", "group": "OH", "length_ang": 2.005, "bond_order": 0.85, "charge": -0.87, "hydrogen_bonds_accepted": 0, "angle_from_the_leaving_atom": 108}, {"atoms": "Zr6–O8", "group": "OH₂", "length_ang": 2.302, "bond_order": 0.31, "charge": -0.76, "hydrogen_bonds_accepted": 0, "angle_from_the_leaving_atom": 130}, {"atoms": "Zr6–O9", "group": "OH", "length_ang": 2.069, "bond_order": 0.66, "charge": -0.87, "hydrogen_bonds_accepted": 1, "angle_from_the_leaving_atom": 94}, {"atoms": "Zr6–F10", "group": "F", "length_ang": 3.088, "bond_order": 0.06, "charge": -0.71, "hydrogen_bonds_accepted": 2, "angle_from_the_leaving_atom": 79}, {"atoms": "Zr6–F11", "group": "F", "length_ang": 2.023, "bond_order": 0.62, "charge": -0.61, "hydrogen_bonds_accepted": 0, "angle_from_the_leaving_atom": 100}]}, {"point": "intermediate 2", "what": "an intermediate with the bond whole, and a new group other than water on the metal", "molecules": "Zr₂H₁₁O₉F₂⁻", "free_energy_at_25_C_kJ_per_mol": {"ωB97M-V": -131.0, "PBE0-D3(BJ)": -97.7, "r²SCAN-D4": -125.8, "LC-ωPBE-D3(BJ)": -119.9, "ωB97M-V in C-PCM": -186.8}, "energy_without_thermal_terms_by_ωB97M-V_kJ_per_mol": -220.2, "centre": "Zr6", "centre's_charge": 1.74, "centre's_neighbours": [{"atoms": "Zr6–O5", "group": "O(Zr), which leaves", "length_ang": 1.956, "bond_order": 0.97, "charge": -0.85, "hydrogen_bonds_accepted": 0}, {"atoms": "Zr6–O7", "group": "OH", "length_ang": 2.097, "bond_order": 0.61, "charge": -0.89, "hydrogen_bonds_accepted": 1, "angle_from_the_leaving_atom": 93}, {"atoms": "Zr6–O9", "group": "OH", "length_ang": 2.115, "bond_order": 0.57, "charge": -0.9, "hydrogen_bonds_accepted": 1, "angle_from_the_leaving_atom": 97}, {"atoms": "Zr6–F10", "group": "F", "length_ang": 2.039, "bond_order": 0.59, "charge": -0.63, "hydrogen_bonds_accepted": 0, "angle_from_the_leaving_atom": 100}, {"atoms": "Zr6–F11", "group": "F", "length_ang": 2.036, "bond_order": 0.6, "charge": -0.63, "hydrogen_bonds_accepted": 0, "angle_from_the_leaving_atom": 101}, {"atoms": "Zr6–O13", "group": "OH₂", "length_ang": 2.423, "bond_order": 0.23, "charge": -0.72, "hydrogen_bonds_accepted": 0, "angle_from_the_leaving_atom": 176}]}, {"point": "saddle 3", "what": "Between the two ends of its descents, H20 moves from O9 to O5.", "unstable_mode_per_cm": "1326i", "that_mode_mostly_changes": ["O9–H20", "O5–H20"], "free_energy_at_25_C_kJ_per_mol": {"ωB97M-V": -72.5, "PBE0-D3(BJ)": -45.5, "r²SCAN-D4": -75.6, "LC-ωPBE-D3(BJ)": -66.0, "ωB97M-V in C-PCM": -129.8}, "energy_without_thermal_terms_by_ωB97M-V_kJ_per_mol": -163.2, "centre": "Zr6", "centre's_charge": 1.81, "centre's_neighbours": [{"atoms": "Zr6–O5", "group": "OH(Zr), which leaves", "length_ang": 2.142, "bond_order": 0.54, "charge": -0.89, "hydrogen_bonds_accepted": 0}, {"atoms": "Zr6–O7", "group": "OH", "length_ang": 2.077, "bond_order": 0.65, "charge": -0.87, "hydrogen_bonds_accepted": 1, "angle_from_the_leaving_atom": 88}, {"atoms": "Zr6–O8", "group": "OH", "length_ang": 2.054, "bond_order": 0.71, "charge": -0.86, "hydrogen_bonds_accepted": 1, "angle_from_the_leaving_atom": 94}, {"atoms": "Zr6–O9", "group": "OH", "length_ang": 2.355, "bond_order": 0.32, "charge": -0.89, "hydrogen_bonds_accepted": 1, "angle_from_the_leaving_atom": 62}, {"atoms": "Zr6–F10", "group": "F", "length_ang": 2.027, "bond_order": 0.61, "charge": -0.62, "hydrogen_bonds_accepted": 0, "angle_from_the_leaving_atom": 96}, {"atoms": "Zr6–F11", "group": "F", "length_ang": 2.012, "bond_order": 0.64, "charge": -0.6, "hydrogen_bonds_accepted": 0, "angle_from_the_leaving_atom": 153}], "other_changing_bonds": [{"atoms": "O5–H20", "length_ang": 1.203, "bond_order": 0.42}, {"atoms": "O9–H20", "length_ang": 1.247, "bond_order": 0.39}]}, {"point": "intermediate 3", "what": "an intermediate with the bond whole, and a new group other than water on the metal", "molecules": "Zr₂H₁₁O₉F₂⁻", "free_energy_at_25_C_kJ_per_mol": {"ωB97M-V": -140.6, "PBE0-D3(BJ)": -106.4, "r²SCAN-D4": -134.2, "LC-ωPBE-D3(BJ)": -132.6, "ωB97M-V in C-PCM": -197.1}, "energy_without_thermal_terms_by_ωB97M-V_kJ_per_mol": -226.0, "centre": "Zr6", "centre's_charge": 1.77, "centre's_neighbours": [{"atoms": "Zr6–O5", "group": "OH(Zr), which leaves", "length_ang": 2.22, "bond_order": 0.41, "charge": -0.84, "hydrogen_bonds_accepted": 0}, {"atoms": "Zr6–O7", "group": "OH", "length_ang": 2.1, "bond_order": 0.6, "charge": -0.87, "hydrogen_bonds_accepted": 1, "angle_from_the_leaving_atom": 84}, {"atoms": "Zr6–O8", "group": "OH", "length_ang": 2.033, "bond_order": 0.79, "charge": -0.89, "hydrogen_bonds_accepted": 0, "angle_from_the_leaving_atom": 172}, {"atoms": "Zr6–F10", "group": "F", "length_ang": 2.037, "bond_order": 0.6, "charge": -0.63, "hydrogen_bonds_accepted": 0, "angle_from_the_leaving_atom": 95}, {"atoms": "Zr6–F11", "group": "F", "length_ang": 2.04, "bond_order": 0.58, "charge": -0.63, "hydrogen_bonds_accepted": 0, "angle_from_the_leaving_atom": 81}, {"atoms": "Zr6–O13", "group": "OH", "length_ang": 2.119, "bond_order": 0.56, "charge": -0.88, "hydrogen_bonds_accepted": 1, "angle_from_the_leaving_atom": 86}]}, {"point": "saddle 4", "what": "Between the two ends of its descents, Zr6–O5 breaks.", "unstable_mode_per_cm": "97i", "that_mode_mostly_changes": ["O5–Zr6"], "free_energy_at_25_C_kJ_per_mol": {"ωB97M-V": -79.4, "PBE0-D3(BJ)": -54.2, "r²SCAN-D4": -78.9, "LC-ωPBE-D3(BJ)": -72.2, "ωB97M-V in C-PCM": -130.6}, "energy_without_thermal_terms_by_ωB97M-V_kJ_per_mol": -169.8, "centre": "Zr6", "centre's_charge": 1.84, "centre's_neighbours": [{"atoms": "Zr6–O5", "group": "OH(Zr), which leaves", "length_ang": 3.146, "bond_order": 0.06, "charge": -0.88, "hydrogen_bonds_accepted": 1}, {"atoms": "Zr6–O7", "group": "OH", "length_ang": 1.998, "bond_order": 0.85, "charge": -0.9, "hydrogen_bonds_accepted": 0, "angle_from_the_leaving_atom": 58}, {"atoms": "Zr6–O8", "group": "OH", "length_ang": 2.078, "bond_order": 0.64, "charge": -0.87, "hydrogen_bonds_accepted": 1, "angle_from_the_leaving_atom": 73}, {"atoms": "Zr6–O9", "group": "OH", "length_ang": 2.091, "bond_order": 0.62, "charge": -0.88, "hydrogen_bonds_accepted": 1, "angle_from_the_leaving_atom": 84}, {"atoms": "Zr6–F10", "group": "F", "length_ang": 2.033, "bond_order": 0.6, "charge": -0.63, "hydrogen_bonds_accepted": 0, "angle_from_the_leaving_atom": 94}, {"atoms": "Zr6–F11", "group": "F", "length_ang": 1.982, "bond_order": 0.7, "charge": -0.57, "hydrogen_bonds_accepted": 0, "angle_from_the_leaving_atom": 169}]}, {"point": "the products' complex", "molecules": "ZrH₆O₄F₂ + ZrH₅O₅⁻", "free_energy_at_25_C_kJ_per_mol": {"ωB97M-V": -92.3, "PBE0-D3(BJ)": -68.0, "r²SCAN-D4": -91.4, "LC-ωPBE-D3(BJ)": -84.7, "ωB97M-V in C-PCM": -143.1}, "energy_without_thermal_terms_by_ωB97M-V_kJ_per_mol": -179.4, "centre": "Zr6", "centre's_charge": 1.75, "centre's_neighbours": [{"atoms": "Zr6–O5", "group": "OH(Zr), which leaves", "length_ang": 6.427, "bond_order": 0, "charge": -0.88, "hydrogen_bonds_accepted": 0}, {"atoms": "Zr6–O7", "group": "OH", "length_ang": 2.018, "bond_order": 0.82, "charge": -0.88, "hydrogen_bonds_accepted": 0}, {"atoms": "Zr6–O8", "group": "OH", "length_ang": 1.976, "bond_order": 0.92, "charge": -0.86, "hydrogen_bonds_accepted": 0}, {"atoms": "Zr6–O9", "group": "OH₂", "length_ang": 2.275, "bond_order": 0.34, "charge": -0.74, "hydrogen_bonds_accepted": 0}, {"atoms": "Zr6–F10", "group": "F", "length_ang": 2.006, "bond_order": 0.64, "charge": -0.6, "hydrogen_bonds_accepted": 0}, {"atoms": "Zr6–F11", "group": "F", "length_ang": 2.038, "bond_order": 0.57, "charge": -0.64, "hydrogen_bonds_accepted": 0}, {"atoms": "Zr6–O13", "group": "OH₂", "length_ang": 2.295, "bond_order": 0.32, "charge": -0.75, "hydrogen_bonds_accepted": 0}]}], "barrier": {"at_25_C_kJ_per_mol": {"ωB97M-V": 61.2, "PBE0-D3(BJ)": 52.2, "r²SCAN-D4": 55.3, "LC-ωPBE-D3(BJ)": 60.4, "ωB97M-V in C-PCM": 66.4}, "range_over_the_methods_kJ_per_mol": 14.2, "that_range_as_percent_of_ωB97M-V's_barrier": 23, "by_ωB97M-V_it_runs": "from intermediate 3 to saddle 4", "its_parts_by_ωB97M-V_kJ_per_mol": {"energy_in_a_vacuum": 29.2, "the_continuum": 27.1, "zero_point_energy": 2.0, "thermal_enthalpy": -3.1, "minus_T_times_entropy": 6.0}, "the_same_rise_by_the_structures'_B3LYP-D4_kJ_per_mol": 56.6}, "rates": [{"celsius": 25, "barrier_by_ωB97M-V_kJ_per_mol": 61.2, "log10_of_the_rate_per_second_with_1_mol_per_L_of_etchant": {"ωB97M-V": 2.1, "PBE0-D3(BJ)": 3.6, "r²SCAN-D4": 3.1, "LC-ωPBE-D3(BJ)": 2.2, "ωB97M-V in C-PCM": 1.2}}, {"celsius": 80, "barrier_by_ωB97M-V_kJ_per_mol": 62.3, "log10_of_the_rate_per_second_with_1_mol_per_L_of_etchant": {"ωB97M-V": 3.7, "PBE0-D3(BJ)": 5.0, "r²SCAN-D4": 4.5, "LC-ωPBE-D3(BJ)": 3.8, "ωB97M-V in C-PCM": 2.9}}], "another_path": {"mechanism": "binding first: the metal takes a new group, beside its waters or in place of one, and the bond breaks afterwards", "points": ["the reactants' complex", "saddle 1", "intermediate 1", "saddle 2", "intermediate 2", "saddle 3", "intermediate 3", {"point": "saddle 5", "what": "Between the two ends of its descents, H23 moves from O7 to O5.", "unstable_mode_per_cm": "1027i", "that_mode_mostly_changes": ["O7–H23", "O5–H23"], "free_energy_at_25_C_kJ_per_mol": {"ωB97M-V": -75.1, "PBE0-D3(BJ)": -47.1, "r²SCAN-D4": -77.1, "LC-ωPBE-D3(BJ)": -67.8, "ωB97M-V in C-PCM": -120.3}, "energy_without_thermal_terms_by_ωB97M-V_kJ_per_mol": -155.8, "centre": "Zr6", "centre's_charge": 1.83, "centre's_neighbours": [{"atoms": "Zr6–O5", "group": "OH₂(Zr), which leaves", "length_ang": 2.506, "bond_order": 0.19, "charge": -0.77, "hydrogen_bonds_accepted": 0}, {"atoms": "Zr6–O7", "group": "OH", "length_ang": 2.209, "bond_order": 0.42, "charge": -0.84, "hydrogen_bonds_accepted": 1, "angle_from_the_leaving_atom": 59}, {"atoms": "Zr6–O8", "group": "OH", "length_ang": 1.986, "bond_order": 0.91, "charge": -0.84, "hydrogen_bonds_accepted": 0, "angle_from_the_leaving_atom": 167}, {"atoms": "Zr6–O9", "group": "OH", "length_ang": 2.043, "bond_order": 0.71, "charge": -0.85, "hydrogen_bonds_accepted": 1, "angle_from_the_leaving_atom": 85}, {"atoms": "Zr6–F10", "group": "F", "length_ang": 2.026, "bond_order": 0.59, "charge": -0.59, "hydrogen_bonds_accepted": 1, "angle_from_the_leaving_atom": 88}, {"atoms": "Zr6–F11", "group": "F", "length_ang": 2.004, "bond_order": 0.65, "charge": -0.6, "hydrogen_bonds_accepted": 0, "angle_from_the_leaving_atom": 83}], "other_changing_bonds": [{"atoms": "O5–H23", "length_ang": 1.195, "bond_order": 0.42}, {"atoms": "O7–H23", "length_ang": 1.232, "bond_order": 0.4}]}, {"point": "intermediate 4", "what": "an intermediate with the bond whole, and a new group other than water on the metal", "molecules": "Zr₂H₁₁O₉F₂⁻", "free_energy_at_25_C_kJ_per_mol": {"ωB97M-V": -88.7, "PBE0-D3(BJ)": -57.1, "r²SCAN-D4": -84.4, "LC-ωPBE-D3(BJ)": -77.5, "ωB97M-V in C-PCM": -129.2}, "energy_without_thermal_terms_by_ωB97M-V_kJ_per_mol": -173.6, "centre": "Zr6", "centre's_charge": 1.77, "centre's_neighbours": [{"atoms": "Zr6–O5", "group": "OH₂(Zr), which leaves", "length_ang": 2.514, "bond_order": 0.18, "charge": -0.67, "hydrogen_bonds_accepted": 0}, {"atoms": "Zr6–O7", "group": "OH", "length_ang": 2.002, "bond_order": 0.86, "charge": -0.86, "hydrogen_bonds_accepted": 0, "angle_from_the_leaving_atom": 175}, {"atoms": "Zr6–O8", "group": "OH", "length_ang": 2.104, "bond_order": 0.59, "charge": -0.88, "hydrogen_bonds_accepted": 1, "angle_from_the_leaving_atom": 82}, {"atoms": "Zr6–O9", "group": "OH", "length_ang": 2.015, "bond_order": 0.81, "charge": -0.89, "hydrogen_bonds_accepted": 0, "angle_from_the_leaving_atom": 83}, {"atoms": "Zr6–F10", "group": "F", "length_ang": 2.032, "bond_order": 0.59, "charge": -0.63, "hydrogen_bonds_accepted": 0, "angle_from_the_leaving_atom": 76}, {"atoms": "Zr6–F11", "group": "F", "length_ang": 2.052, "bond_order": 0.55, "charge": -0.6, "hydrogen_bonds_accepted": 1, "angle_from_the_leaving_atom": 81}]}, {"point": "saddle 6", "what": "Between the two ends of its descents, Zr6–O5 breaks.", "unstable_mode_per_cm": "54i", "that_mode_mostly_changes": ["O5–Zr6"], "free_energy_at_25_C_kJ_per_mol": {"ωB97M-V": -79.7, "PBE0-D3(BJ)": -48.3, "r²SCAN-D4": -75.1, "LC-ωPBE-D3(BJ)": -68.3, "ωB97M-V in C-PCM": -122.7}, "energy_without_thermal_terms_by_ωB97M-V_kJ_per_mol": -169.2, "centre": "Zr6", "centre's_charge": 1.81, "centre's_neighbours": [{"atoms": "Zr6–O5", "group": "OH₂(Zr), which leaves", "length_ang": 2.686, "bond_order": 0.12, "charge": -0.69, "hydrogen_bonds_accepted": 0}, {"atoms": "Zr6–O7", "group": "OH", "length_ang": 2.079, "bond_order": 0.65, "charge": -0.92, "hydrogen_bonds_accepted": 1, "angle_from_the_leaving_atom": 65}, {"atoms": "Zr6–O8", "group": "OH", "length_ang": 2.084, "bond_order": 0.63, "charge": -0.87, "hydrogen_bonds_accepted": 1, "angle_from_the_leaving_atom": 79}, {"atoms": "Zr6–O9", "group": "OH", "length_ang": 1.992, "bond_order": 0.88, "charge": -0.85, "hydrogen_bonds_accepted": 0, "angle_from_the_leaving_atom": 173}, {"atoms": "Zr6–F10", "group": "F", "length_ang": 2.009, "bond_order": 0.64, "charge": -0.61, "hydrogen_bonds_accepted": 0, "angle_from_the_leaving_atom": 83}, {"atoms": "Zr6–F11", "group": "F", "length_ang": 2.032, "bond_order": 0.58, "charge": -0.6, "hydrogen_bonds_accepted": 1, "angle_from_the_leaving_atom": 86}]}, "the products' complex"], "barrier_at_25_C_kJ_per_mol": {"ωB97M-V": 65.5, "PBE0-D3(BJ)": 59.4, "r²SCAN-D4": 59.0, "LC-ωPBE-D3(BJ)": 64.9, "ωB97M-V in C-PCM": 76.7}}, "net_reaction": {"about": "That bond's reaction with the neutral reagent, between separate molecules in the continuum with no explicit water, each at 1 mol/L but for water, which is pure. Against eight measured equilibria, ωB97M-V's net reactions are 28 kJ/mol (109%) too favourable for the four in which HF replaces a borate's OH, and 6 (47%) off on average for the rest. Against the NBS tables (Wagman et al., J. Phys. Chem. Ref. Data 11, Suppl. 2, 1982), ωB97M-V in SMD hydrates a lone HF 14 kJ/mol (43%) too weakly, and a water 4 kJ/mol (16%) too strongly, which by itself makes the side with HF too high.", "smiles": "F + [OH][Zr]([OH])([OH])[O][Zr]([OH])([OH])[OH] >> [OH][Zr]([OH])([OH])[F] + [OH][Zr]([OH])([OH])[OH]", "free_energy_at_25_C_kJ_per_mol": {"ωB97M-V": -51.7, "PBE0-D3(BJ)": -47.3, "r²SCAN-D4": -50.2, "LC-ωPBE-D3(BJ)": -54.2, "CCSD(T)": -39.8, "ωB97M-V in C-PCM": -50.4}, "energy_without_thermal_terms_by_ωB97M-V_kJ_per_mol": -27.8}, "other_saddles_or_held_points": {"about": "These are the structures' own B3LYP-D4 energies, with no thermal terms, above the reactants' complex. None is on the paths above.", "list": [{"between": ["intermediate 3", "an intermediate with the bond whole, and a new group other than water on the metal"], "is_a_saddle": true, "energy_kJ_per_mol": -5.4, "changing_bonds_ang": ["Zr–F 3.11"]}, {"between": ["intermediate 1", "an intermediate with the bond whole, and a new group other than water on the metal"], "is_a_saddle": true, "energy_kJ_per_mol": 10.1, "changing_bonds_ang": ["O–H 1.26", "F–H 1.24", "O–H 1.16", "O–H 1.12"]}]}, "starts_in_the_search": 9507, "series": ["M(OH)₃–OM(OH)₃, in which what changes is the element M", "Zr(OH)₃–OZr(OH)₃ with each etchant"], "structures_ang": {"the separate cluster": ["O -2.193 0.197 0.410", "Zr -0.830 1.626 0.613", "O -0.705 2.315 2.484", "O -1.152 3.175 -0.607", "O 0.803 0.642 0.095", "Zr 1.154 -1.198 -0.498", "O -0.678 -2.026 -0.481", "O 2.355 -2.143 0.782", "O 2.017 -1.304 -2.283", "H -1.859 -0.671 0.086", "H -0.730 1.782 3.292", "H -1.416 3.128 -1.537", "H -1.011 -2.685 -1.108", "H 2.250 -2.194 1.743", "H 1.997 -0.644 -2.992"], "the reactants' complex": ["O -0.978 2.803 -0.287", "Zr -0.946 0.677 0.618", "O 0.003 0.189 -1.494", "O -2.706 0.401 -0.279", "O -0.487 -1.199 1.141", "Zr 0.381 -2.730 0.277", "O 0.194 -4.512 1.165", "O -0.414 -2.594 -1.577", "O 2.304 -2.297 0.082", "F 2.510 0.150 -0.895", "F 1.139 3.816 0.453", "O 1.198 1.335 0.935", "O -1.469 1.446 2.387", "H -1.091 2.863 -1.248", "H -0.243 -0.727 -1.764", "H -3.186 0.819 -1.006", "H -0.454 -4.781 1.832", "H -0.205 -3.170 -2.326", "H 2.497 -1.389 -0.278", "H 1.003 0.165 -1.403", "H 1.826 0.897 0.278", "H 1.305 2.334 0.805", "H -2.057 2.173 2.630", "H -0.123 3.330 -0.046"], "saddle 1": ["O -2.211 2.152 -0.110", "Zr -1.429 -0.001 0.334", "O -0.166 0.697 -1.523", "O -2.826 -0.674 -0.919", "O -0.187 -1.544 0.500", "Zr 1.603 -2.129 -0.029", "O 1.521 -4.000 -0.710", "O 2.048 -0.854 -1.540", "O 2.900 -2.115 1.482", "F 2.246 0.377 1.735", "F -0.017 3.216 -0.673", "O 0.075 1.388 1.268", "O -2.453 -0.140 2.049", "H -2.871 2.208 -0.819", "H 0.698 0.208 -1.598", "H -3.147 -0.424 -1.796", "H 0.792 -4.431 -1.179", "H 2.893 -0.387 -1.622", "H 2.842 -1.187 1.831", "H 0.052 1.658 -1.412", "H 1.007 0.960 1.472", "H 0.237 2.182 0.700", "H -2.180 0.099 2.945", "H -1.427 2.741 -0.386"], "intermediate 1": ["O -2.431 1.898 -0.282", "Zr -1.520 -0.172 0.329", "O -0.412 0.461 -1.621", "O -2.799 -1.186 -0.840", "O -0.141 -1.540 0.713", "Zr 1.753 -1.790 0.182", "O 2.288 0.009 1.096", "O 1.966 -0.811 -1.639", "O 3.043 -2.841 1.383", "F 1.563 -3.517 -0.875", "F -0.298 3.005 -1.032", "O 0.053 1.377 1.078", "O -2.579 -0.104 2.009", "H -2.897 2.364 0.429", "H 0.482 0.018 -1.711", "H -2.703 -1.425 -1.773", "H 3.141 0.461 1.061", "H 2.081 -1.339 -2.443", "H 3.440 -2.391 2.142", "H -0.239 1.442 -1.596", "H 0.966 0.947 1.111", "H 0.116 2.122 0.429", "H -3.188 0.503 2.450", "H -1.686 2.510 -0.600"], "saddle 2": ["O -0.404 3.129 1.586", "Zr 0.746 1.569 0.913", "O 1.677 1.136 2.669", "O -1.034 0.288 1.732", "O 1.197 -0.139 -0.116", "Zr 0.662 -1.883 -0.743", "O 1.702 -3.256 0.284", "O -0.875 -2.484 -2.347", "O -1.074 -1.923 0.381", "F -1.150 -0.062 -2.455", "F 1.838 -2.046 -2.381", "O -0.641 1.824 -0.905", "O 2.250 2.680 0.133", "H -1.146 -1.516 -2.551", "H 1.290 0.599 3.373", "H -1.900 0.720 1.770", "H -1.283 3.414 1.307", "H -0.472 -2.833 -3.159", "H -1.160 -0.585 1.236", "H -1.905 -2.368 0.167", "H -0.865 1.055 -1.533", "H -1.429 2.382 -0.833", "H 2.330 3.639 0.225", "H 1.646 -3.342 1.247"], "intermediate 2": ["O 0.545 -0.941 -3.551", "Zr 1.261 -0.639 -1.660", "O -0.758 -1.665 -1.070", "O 2.202 -2.438 -1.498", "O 1.270 -0.152 0.309", "Zr 0.096 0.388 1.777", "O -0.795 1.903 0.633", "O -0.124 1.247 -1.780", "O -1.533 -0.865 1.276", "F 0.594 -1.007 3.178", "F 1.287 1.703 2.776", "O 2.842 0.513 -2.229", "O -1.447 1.133 3.489", "H -0.321 -0.848 -3.968", "H -1.484 -1.624 -1.709", "H 2.623 -2.742 -0.683", "H -1.660 2.297 0.807", "H -0.471 1.563 -0.879", "H -1.775 -1.601 1.854", "H -1.139 -1.398 -0.166", "H -1.383 2.058 3.775", "H 3.443 0.928 -1.596", "H -2.387 0.988 3.294", "H -0.885 1.200 -2.377"], "saddle 3": ["O -1.422 -2.301 1.770", "Zr -1.127 -1.429 -0.027", "O -3.078 -1.090 -0.462", "O 1.180 -1.623 0.071", "O -0.614 0.430 0.734", "Zr 0.691 2.093 0.394", "O 2.247 0.730 0.201", "O 0.382 2.100 -1.637", "O 0.262 1.480 2.626", "F -0.729 3.515 0.657", "F 2.051 3.450 0.990", "O -0.637 -0.327 -2.036", "O -0.899 -3.128 -1.134", "H -1.427 -1.843 2.621", "H -3.408 -0.701 -1.283", "H 1.631 -2.191 -0.571", "H 3.200 0.851 0.306", "H -0.214 2.731 -2.070", "H 1.688 -0.745 0.108", "H -0.333 0.680 1.877", "H -0.113 -0.816 -2.688", "H -0.230 0.587 -1.963", "H 1.006 1.042 3.065", "H -0.107 -3.494 -1.549"], "intermediate 3": ["O -1.196 2.471 1.881", "Zr -1.611 1.098 0.477", "O -3.388 0.406 1.152", "O -2.334 2.378 -0.906", "O 0.478 1.106 -0.133", "Zr 2.129 -0.270 -0.691", "O 1.528 -1.328 1.021", "O 3.695 -1.543 -0.932", "O -0.802 -0.621 1.766", "F 2.584 0.682 -2.433", "F 3.205 1.147 0.308", "O -1.632 -0.522 -1.120", "O 0.668 -1.315 -1.814", "H -0.364 2.856 2.186", "H -3.571 -0.376 1.691", "H -2.677 2.137 -1.778", "H -0.713 -0.886 -1.429", "H 4.027 -2.209 -0.316", "H -1.374 -1.392 1.889", "H 0.129 -0.972 1.506", "H 1.807 -2.232 1.223", "H -2.193 -1.289 -0.930", "H 0.880 1.939 0.160", "H 0.725 -1.262 -2.779"], "saddle 4": ["O 2.485 2.207 -0.770", "Zr 0.689 1.375 -1.196", "O 0.974 1.210 -3.193", "O 0.206 1.489 1.065", "O 1.178 -0.580 -0.664", "Zr -0.511 -2.390 1.277", "O -0.099 -2.940 -0.599", "O 0.083 -0.732 2.380", "O -2.093 -1.162 0.672", "F 1.111 -3.294 2.103", "F -1.714 -3.688 2.170", "O -1.354 0.304 -1.325", "O -0.453 3.064 -1.285", "H 2.777 2.477 0.112", "H 1.352 0.436 -3.635", "H -0.502 2.076 1.368", "H 0.429 -2.196 -0.976", "H 0.883 -0.843 2.914", "H 0.144 0.632 1.609", "H -2.541 -0.591 1.313", "H -2.101 0.863 -1.587", "H -1.674 -0.264 -0.542", "H 2.057 -0.723 -0.283", "H -1.325 3.271 -0.928"], "the products' complex": ["O 1.937 0.460 -3.578", "Zr 0.939 0.978 -1.865", "O 1.762 0.986 0.036", "O 0.596 -1.081 -1.597", "O 1.489 2.883 -2.234", "Zr -1.549 -0.874 2.005", "O -2.147 0.231 3.584", "O -1.906 0.436 0.569", "O 0.553 -0.006 2.083", "F -3.210 -1.985 1.828", "F -0.620 -2.310 3.113", "O -1.075 1.312 -1.908", "O -0.665 -2.177 0.334", "H 1.965 -0.473 -3.831", "H 1.214 -0.519 2.572", "H 0.895 -1.777 -2.196", "H -2.093 -0.018 4.517", "H 2.034 3.457 -2.785", "H 1.026 0.382 1.266", "H 2.200 1.802 0.322", "H -0.154 -1.739 -0.445", "H -1.404 2.205 -2.089", "H -0.140 -2.940 0.618", "H -1.649 0.769 -0.320"], "saddle 5": ["O -1.818 -2.037 -0.983", "Zr -1.887 0.002 -0.825", "O -3.851 0.165 -0.310", "O -1.303 1.862 -0.253", "O 0.401 -0.299 -0.922", "Zr 2.142 0.285 0.783", "O 2.181 1.208 -1.223", "O 3.726 0.924 1.796", "O 1.035 -0.893 2.032", "F 1.011 1.880 1.314", "F 3.112 -1.250 -0.065", "O -1.522 -0.521 1.464", "O -2.030 0.435 -2.808", "H -1.190 -2.669 -0.612", "H -4.414 -0.574 -0.043", "H -0.528 2.027 0.313", "H 1.966 2.150 -1.295", "H 4.597 0.511 1.872", "H -1.817 0.186 2.058", "H 1.238 -1.834 2.145", "H -2.260 -0.224 -3.478", "H 0.605 -1.156 -1.327", "H 1.169 0.515 -1.343", "H -0.564 -0.693 1.710"], "intermediate 4": ["O 0.592 1.275 2.056", "Zr -0.864 -0.115 2.044", "O -2.113 0.691 3.401", "O -2.064 -1.503 1.142", "O 0.613 -0.876 0.134", "Zr 1.625 0.411 -1.774", "O 2.595 1.431 -3.197", "O -0.290 1.283 -1.804", "O 0.938 -1.136 -2.867", "F 3.171 -0.670 -1.019", "F 1.936 1.767 -0.267", "O -1.692 1.222 0.343", "O 0.134 -1.487 3.169", "H 1.123 1.536 1.277", "H -2.926 0.266 3.710", "H -2.276 -1.599 0.204", "H 2.638 1.195 -4.134", "H -0.878 0.985 -2.513", "H -2.585 0.974 0.059", "H 0.094 -1.594 -2.972", "H -0.143 -2.411 3.239", "H 1.381 -1.296 0.561", "H 0.126 -1.614 -0.275", "H -1.133 1.264 -0.516"], "saddle 6": ["O -0.524 -1.548 2.437", "Zr -1.572 -0.088 1.463", "O -2.384 0.858 3.056", "O -1.865 1.334 0.059", "O -0.253 -0.975 -0.347", "Zr 1.447 0.353 -1.949", "O -0.174 -0.502 -2.931", "O 2.230 0.788 -0.067", "O 2.639 1.181 -3.313", "F 2.431 -1.399 -1.945", "F 0.251 1.963 -1.625", "O 0.424 1.103 1.783", "O -3.123 -1.278 0.904", "H 0.414 -1.769 2.372", "H -2.416 0.481 3.946", "H -1.193 1.652 -0.572", "H -0.035 -1.257 -3.521", "H 2.914 0.205 0.293", "H 1.139 0.989 1.071", "H 2.583 2.094 -3.630", "H -3.265 -2.165 1.263", "H 0.129 -1.840 -0.127", "H -0.656 -1.073 -1.245", "H 0.859 0.895 2.623"]}, "run_times": ["search by a learned potential (OrbMol-v2) plus a model of solvation (24 atoms): 843 s on 32 vCPUs (AMD EPYC).", "convergence of saddles, with the descents to their ends, by B3LYP-D4 in C-PCM water, in PySCF, 13 runs (24 atoms): 571 to 1,380 s each on 8 vCPUs (AMD EPYC, Intel Xeon).", "relaxation of the lowest candidates by B3LYP-D4 in C-PCM water, in PySCF, 11 runs (15 to 24 atoms): 91 to 1,020 s each on 8 vCPUs (AMD EPYC, Intel Xeon).", "search by a learned potential (OrbMol-v2) plus a model of solvation, 5 runs (9 to 24 atoms): 114 to 2,264 s each on 16 vCPUs (AMD EPYC, Intel Xeon).", "vibrations by B3LYP-D4 in C-PCM water, in PySCF, 13 runs (15 to 24 atoms): 340 to 1,382 s each on 16 vCPUs (AMD EPYC, Intel Xeon).", "def2-TZVPD single points in PySCF, in four functionals in SMD water, and in ωB97M-V also in C-PCM and a vacuum, 21 runs (24 atoms): 549 to 1,088 s each on 8 vCPUs (AMD EPYC, Intel Xeon).", "relaxation of the lowest candidates by B3LYP-D4 in C-PCM water, in PySCF, 6 runs (2 to 9 atoms): 12 to 136 s each on 4 vCPUs (AMD EPYC).", "vibrations by B3LYP-D4 in C-PCM water, in PySCF, 6 runs (2 to 9 atoms): 7 to 133 s each on 4 vCPUs (AMD EPYC).", "def2-TZVPD single points in PySCF, in four functionals in SMD water, and in ωB97M-V also in C-PCM and a vacuum, 6 runs (2 to 15 atoms): 11 to 511 s each on 4 vCPUs (AMD EPYC).", "search by a learned potential (OrbMol-v2) plus a model of solvation, 3 runs (2 to 9 atoms): 11 to 240 s each on 4 vCPUs (AMD EPYC)."]}